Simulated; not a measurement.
{"material": "MoSSe (Se–Mo–S from the bottom) on MoSe₂, antiparallel", "series": ["One layer on MoSe₂, antiparallel, on a common lattice: the upper layer changes", "MoSSe (Se–Mo–S from the bottom) on one layer, antiparallel, on a common lattice: the lower layer changes"], "method": "Plane-wave PAW DFT in VASP, with static nuclei and a dipole correction, for a free-standing stack. It's relaxed in r²SCAN+rVV10 at 380 eV and 12×12 k-points, and again in each of rev-vdW-DF2, optB86b-vdW and LDA, on that method's own lattice. The layers are strained to one lattice, at which their tensions cancel, so there is no moiré. HSE06-D3(BJ) gives single points on the r²SCAN+rVV10 structures, at 350 eV and 9×9 k-points. The RPA is a single point on PBEsol's orbitals at the r²SCAN+rVV10 structures, at 350 eV and 6×6 k-points in a cell 21 Å high, extrapolated from a response of up to 150 eV, without its long-wave term. Levels are generalised Kohn–Sham ones, on the mesh and the lines of symmetry, or for HSE06 on its mesh and at the main method's edges and valleys. Spin–orbit coupling is left out unless it's named, and starts with spin were tried in r²SCAN+rVV10. Each layer's type of structure is assumed, and it may never have been made in that form. The whole upper layer is shifted along the cell's long diagonal, and at each shift only its mean place in the plane is held. Each stacking keeps its symmetry, which in the hollows is threefold. Barriers and stresses are read from a Fourier series through those energies and slopes. Real bilayers switch by moving their walls, so the barrier gives no coercive field. The FFT grids are set by hand, so that compared runs share them, and VASP warns wherever one is under its accurate size.", "definitions": "In the eclipsed stacking the facing anions lie over each other, and the hollow ones are a third and two thirds of the cell's long diagonal from it. A stacking's letters are its planes' sites from the bottom, with capitals for the anions and a space between layers. Two layers are parallel if the sites run the same way from the first plane of each to its second. The binding energy is against the layers alone on the same lattice, per area of one interface, and a spacing is between the facing planes of atoms. The potential's step is the electrostatic potential in the vacuum above less that below, and so is positive where the dipole points up. An electron's vacuum level is that much higher below than above. The polarisation is the dipole per area, which is ε₀ times the step. The moved electrons are those that cross the middle of a gap as the layers are put together.", "known_errors": ["Against measurements, r²SCAN+rVV10's mean absolute error, as a share of their mean, is 16% for the steps of BN's and four dichalcogenides' parallel stacks of 2 to 6 layers (chiefly Wang et al., arXiv:2108.07659, and Cao et al., arXiv:2407.20303; 14 values, mostly too low; 18% in changes between like cases, with 13 of 16 the right way; mark met); 2.8% for a BN bilayer's steps up to 1.7 GPa (arXiv:2609.30491; 5 values, mostly too high; 13% in changes between like cases, with 10 of 10 the right way; mark met); 6% for the splittings at K between the layers of WSe₂ (2 values; 36% in changes between like cases, with 1 of 1 the right way; mark met); 7% for bilayers' shear modes (10 values, mostly too low; 29% in changes between like cases, with 4 of 4 the right way; mark met); 6% for their breathing modes (7 values, mostly too low; 48% in changes between like cases, with 5 of 5 the right way; mark met); 51% for a shear wall's width in WS₂ (Weston et al., arXiv:1911.12664, who don't define it; 1 value, too high; mark missed); 0.3% for hexagonal layers' lattice constants, against their bulk crystals' (11 values, mostly too high; 2.2% in changes between like cases, with 53 of 53 the right way; mark met); 1.6% for the distances between layers' middles, against their bulk crystals' (13 values, mostly too high; 3.4% in changes between like cases, with 67 of 67 the right way; mark met). The marks are our own, and were set beforehand.", "Barriers and binding energies weren't checked against measurements. In an early sample of these bilayers, the bridge's energy differs from the RPA's by 6% (40 cases, and 30% at worst) in r²SCAN+rVV10, and by 77% (40 cases, mostly above, and 124% at worst) in HSE06-D3(BJ). Neither the RPA nor HSE06-D3(BJ) has its own spacings, on which that energy depends steeply.", "The LDA has no long-range dispersion. Its binding energies in an early sample of bilayers differ from r²SCAN+rVV10's by 34% (144 cases, mostly below, and 50% at worst).", "In an early sample, Quantum ESPRESSO differs from VASP by 7% (47 cases, mostly below, and at worst −9.9 against +1.9 mV) in the step, and 11% (56 cases, mostly below, and 18% at worst) in the bridge's energy. Each such percentage is the sum of the differences' sizes over the sum of the values'. A later case can differ by more than the sample's worst.", "A Janus layer's own step differs between the codes through Quantum ESPRESSO's potentials, which were made for PBE. In one MoSSe layer its step is 11% under VASP's with PseudoDojo's and 5% over with SG15's, while harder potentials move VASP's by under 2%.", "Band edges and gaps weren't checked against measurements. These methods' gaps, HSE06's included, are usually under a free layer's quasiparticle gap."], "layers_from_the_bottom": [{"layer": "MoSe₂", "structure": "trigonal prismatic (H)", "r²SCAN+rVV10": {"own_lattice_constant_A": 3.302, "strain_percent": -1.06, "size_of_its_own_step_V": 0.0}}, {"layer": "MoSSe (Se–Mo–S from the bottom)", "structure": "trigonal prismatic (H)", "r²SCAN+rVV10": {"own_lattice_constant_A": 3.236, "strain_percent": 0.98, "size_of_its_own_step_V": 0.733}}], "symmetry": "The two hollow stackings aren't related by symmetry, so they can differ in energy, and their dipoles needn't be opposite.", "lattice_constant_A": {"r²SCAN+rVV10": 3.267, "rev-vdW-DF2": 3.259, "optB86b-vdW": 3.257, "LDA": 3.211}, "binding_energy_in_the_lower_hollow_meV_per_A2": {"r²SCAN+rVV10": 21.75, "LDA": 13.71}, "stackings": {"first hollow": {"sites": "AbA BaB", "spacing_A": {"r²SCAN+rVV10": 3.271, "rev-vdW-DF2": 3.177, "optB86b-vdW": 3.188, "LDA": 3.059}, "potential's_step_mV": {"r²SCAN+rVV10": -731.3, "rev-vdW-DF2": -739.1, "optB86b-vdW": -744.1, "LDA": -714.3, "HSE06-D3(BJ)": -772.1}, "upward_force_left_on_the_upper_layer_eV_per_A_per_cell": {"HSE06-D3(BJ)": -0.152}, "electrons_moved_up_1e12_per_cm2": {"r²SCAN+rVV10": [-0.01]}, "shear_mode_of_rigid_layers_per_cm": {"r²SCAN+rVV10": 18.1, "optB86b-vdW": 19.2, "LDA": 22.1}, "breathing_mode_of_rigid_layers_per_cm": {"r²SCAN+rVV10": 31.2, "rev-vdW-DF2": 32.5, "optB86b-vdW": 32.0, "LDA": 33.8}, "gap_eV": {"r²SCAN+rVV10": 1.309, "rev-vdW-DF2": 1.16, "rev-vdW-DF2 with spin–orbit coupling": 1.147, "optB86b-vdW": 1.179, "LDA": 1.12, "HSE06": 1.7}, "valence_and_conduction_edges_against_the_vacuum_above_eV": {"r²SCAN+rVV10": [-6.031, -4.721], "rev-vdW-DF2": [-6.053, -4.893], "rev-vdW-DF2 with spin–orbit coupling": [-6.044, -4.897], "optB86b-vdW": [-6.017, -4.838], "LDA": [-6.019, -4.899], "HSE06": [-6.28, -4.579]}, "their_places": {"r²SCAN+rVV10": ["Γ, with 21% and 79% on the layers from the bottom", "K, with 0% and 100% on the layers from the bottom"], "rev-vdW-DF2 with spin–orbit coupling": ["Γ, with 25% and 75% on the layers from the bottom", "0.55 of the way from Γ to K, with 64% and 36% on the layers from the bottom"], "HSE06": ["Γ, with 22% and 78% on the layers from the bottom", "K, with 0% and 100% on the layers from the bottom"]}}, "second hollow": {"sites": "AbA CbC", "energy_over_the_first_hollow_meV_per_cell": {"r²SCAN+rVV10": 22.05, "LDA": 38.01, "HSE06-D3(BJ)": 35.01, "RPA@PBEsol": 23.97}, "spacing_A": {"r²SCAN+rVV10": 3.38, "rev-vdW-DF2": 3.296, "optB86b-vdW": 3.309, "LDA": 3.243}, "potential's_step_mV": {"r²SCAN+rVV10": -723.9, "rev-vdW-DF2": -730.8, "optB86b-vdW": -735.8, "LDA": -704.6, "HSE06-D3(BJ)": -766.3}, "upward_force_left_on_the_upper_layer_eV_per_A_per_cell": {"HSE06-D3(BJ)": -0.137}, "electrons_moved_up_1e12_per_cm2": {"r²SCAN+rVV10": [-0.21]}, "shear_mode_of_rigid_layers_per_cm": {"r²SCAN+rVV10": 11.9, "optB86b-vdW": 12.0, "LDA": 11.0}, "breathing_mode_of_rigid_layers_per_cm": {"r²SCAN+rVV10": 27.8, "rev-vdW-DF2": 28.1, "optB86b-vdW": 27.9, "LDA": 25.7}, "gap_eV": {"r²SCAN+rVV10": 1.331, "rev-vdW-DF2": 1.248, "rev-vdW-DF2 with spin–orbit coupling": 1.236, "optB86b-vdW": 1.267, "LDA": 1.267, "HSE06": 1.727}, "valence_and_conduction_edges_against_the_vacuum_above_eV": {"r²SCAN+rVV10": [-6.056, -4.725], "rev-vdW-DF2": [-6.086, -4.838], "rev-vdW-DF2 with spin–orbit coupling": [-6.077, -4.841], "optB86b-vdW": [-6.05, -4.784], "LDA": [-6.095, -4.828], "HSE06": [-6.309, -4.582]}, "their_places": {"r²SCAN+rVV10": ["Γ, with 19% and 81% on the layers from the bottom", "K, with 0% and 100% on the layers from the bottom"], "rev-vdW-DF2 with spin–orbit coupling": ["Γ, with 22% and 78% on the layers from the bottom", "0.55 of the way from Γ to K, with 67% and 33% on the layers from the bottom"], "HSE06": ["Γ, with 19% and 81% on the layers from the bottom", "K, with 0% and 100% on the layers from the bottom"]}}, "bridge": {"sites": "midway between the hollows", "energy_over_the_first_hollow_meV_per_cell": {"r²SCAN+rVV10": 22.93, "LDA": 33.6, "HSE06-D3(BJ)": 39.76, "RPA@PBEsol": 24.71}, "spacing_A": {"r²SCAN+rVV10": 3.41, "LDA": 3.256}, "potential's_step_mV": {"r²SCAN+rVV10": -726.8, "LDA": -709.0, "HSE06-D3(BJ)": -768.8}, "upward_force_left_on_the_upper_layer_eV_per_A_per_cell": {"HSE06-D3(BJ)": -0.135}}, "eclipsed": {"sites": "AbA AcA", "energy_over_the_first_hollow_meV_per_cell": {"r²SCAN+rVV10": 70.61, "LDA": 74.55, "HSE06-D3(BJ)": 130.09}, "spacing_A": {"r²SCAN+rVV10": 3.847, "rev-vdW-DF2": 3.76, "optB86b-vdW": 3.766, "LDA": 3.761}, "potential's_step_mV": {"r²SCAN+rVV10": -727.3, "rev-vdW-DF2": -735.1, "optB86b-vdW": -740.0, "LDA": -710.6, "HSE06-D3(BJ)": -769.1}, "upward_force_left_on_the_upper_layer_eV_per_A_per_cell": {"HSE06-D3(BJ)": -0.111}}}, "sliding_between_the_hollows": {"change_in_the_step_from_the_first_to_the_second_mV": {"r²SCAN+rVV10": 7.3, "rev-vdW-DF2": 8.3, "optB86b-vdW": 8.3, "LDA": 9.7, "HSE06-D3(BJ)": 5.8}, "half_the_change_in_polarisation_pC_per_m": {"r²SCAN+rVV10": 0.032, "rev-vdW-DF2": 0.037, "optB86b-vdW": 0.037, "LDA": 0.043, "HSE06-D3(BJ)": 0.026}, "methods_agree_on_that_change's_sign": "yes", "methods_agree_on_the_lower_hollow": "yes", "barrier_from_the_lower_hollow_meV_per_cell": {"r²SCAN+rVV10": 25.5, "LDA": 39.7}, "barrier_from_the_lower_hollow_meV_per_A2": {"r²SCAN+rVV10": 2.758, "LDA": 4.445}, "barrier_from_the_higher_hollow_meV_per_cell": {"r²SCAN+rVV10": 3.45, "LDA": 1.68}, "largest_shear_stress_out_of_the_lower_hollow_MPa": {"r²SCAN+rVV10": 576.0, "LDA": 875.0}}, "r²SCAN+rVV10_along_the_long_diagonal": {"shift_from_the_eclipsed_stacking_A": [0.0, 0.943, 1.886, 2.358, 2.83, 3.301, 3.773, 4.716], "energy_meV_per_cell": [70.61, 45.12, 0.0, 10.34, 22.93, 25.07, 22.05, 49.46], "spacing_A": [3.847, 3.612, 3.271, 3.336, 3.41, 3.411, 3.38, 3.639], "potential's_step_mV": [-727.3, -727.4, -731.3, -729.7, -726.8, -724.6, -723.9, -726.0]}, "second_code": {"method": "rev-vdW-DF2 in Quantum ESPRESSO, with PseudoDojo's norm-conserving potentials at 90 Ry, on VASP's structures", "bridge's_energy_over_the_first_hollow_meV_per_cell": {"Quantum ESPRESSO": 22.21}, "first_hollow's_step_mV": {"VASP": -739.1, "Quantum ESPRESSO": -672.0}}, "r²SCAN+rVV10_structure_in_the_first_hollow": {"cell_A": [[2.8296, -1.6337, 0.0], [2.8296, 1.6337, 0.0], [0.0, 0.0, 24.0]], "fractional_positions": {"Se": "0.0000 0.0000 0.2955; 0.0000 0.0000 0.4349; 0.3333 0.3333 0.5712", "Mo": "0.3333 0.3333 0.3652; 0.0000 0.0000 0.6414", "S": "0.3333 0.3333 0.7045"}}, "run_times": ["rev-vdW-DF2 single point in Quantum ESPRESSO, 3 runs (6 atoms): 249 to 305 s each on 16 vCPUs (AMD EPYC, Intel Xeon)."]}